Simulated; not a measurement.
{"formula": "Cs4HfTe4", "space_group": "I-42m", "property": "refractive index and optical absorption", "method": {"name": "r²SCAN+rVV10 by independent particles, moved to HSE06's gap, without excitons, local fields, phonons or spin–orbit coupling", "program": "dft", "known_error": "In our tests on 54 crystals with direct gaps over 1.2 eV, it missed the refractive index measured below the gap by 3% on average, while Abbe numbers were about a quarter too high, and absorption near the edge was often only half the measured."}, "notes": ["If p, d or f levels of Te form a band edge, spin–orbit coupling mixes them, which can shrink the spread between polarisations.", "The onsets share the error of HSE06's gap. In our tests on 150 semiconductors to which it gave 1 to 4 eV, HSE06 missed the measured gap by 0.3 eV on average, and was up to about 1 eV too narrow in ionic ones.", "Coordinates of k are in the reciprocal axes of the conventional cell.", "The remaining notes are on the crystal's structure and ground state.", "The gap in r²SCAN+rVV10 is typically 20 to 30% too narrow, by our tests.", "With spin–orbit coupling a gap in r²SCAN+rVV10 is usually too narrow, so it needn't be nearer the real one than the gap without."], "caution": "Some of these results are doubtful; see the notes after them.", "values": {"refractive_index_at_long_wavelengths": 2.08, "electronic_permittivity": 4.31, "refractive_index_at_589_nm": 2.23, "refractive_index_at_589_nm_by_polarisation": {"across c": 2.23, "along c": 2.24}, "birefringence_at_long_wavelengths": 0.012, "birefringence_at_589_nm": 0.01, "abbe_number": 8.1, "onset_of_direct_absorption_at_1_per_μm_eV": 3.11, "onset_above_band_gap_eV": 0.02, "onset_of_direct_absorption_at_10_per_μm_eV": 3.38, "direct_absorption_at_589_nm_per_μm": 0, "efficiency_of_an_ideal_solar_cell_0.5_μm_thick_by_direct_absorption_percent": 3.3}, "structure": {"cell": {"a": 7.672, "c": 15.241}, "sites": [["Cs", "8i", 0.1961, 0.1961, 0.3574], ["Hf", "2a", 0, 0, 0], ["Te", "8i", 0.203, 0.203, 0.1049]], "relaxed_in": "r²SCAN+rVV10", "starting_structure": "a calculated one from the Alexandria database"}, "ground_state": {"method": "r²SCAN+rVV10", "program": "dft", "energy_above_hull_meV_per_atom": 32, "magnetic_order": "none"}, "notes_on_the_results": {"notes": ["Every transition is moved up by 0.49 eV, which makes the least direct gap 3.10 eV, as in HSE06. That is also its band gap.", "The transition across r²SCAN+rVV10's least direct gap, at the zone-boundary point k = (0, 0, 1), is allowed: its Kane energy 2|p|²/m is 1.55 eV, as a mean over polarisations (2.3 across c and 0.00 along c). That is summed over the 2 transitions within about 0.03 eV of the lowest.", "Some polarisation reaches 1 per μm at 3.10 eV, and at 3.33 eV all of them do, a spread of 0.23 eV. By axis, it is first reached at 3.10 eV across c and 3.33 eV along c.", "Up to 10 eV, the mean ε₂, smoothed by 0.1 eV, has peaks of 7.6 at 3.7 eV, 4.0 at 5.0 eV, 7.0 at 6.2 eV and 4.3 at 6.9 eV.", "Sunlight (AM1.5G) offers 1.4 mA/cm² above the band gap of 3.10 eV, of which a film 500 nm thick on a mirror, with no reflection at its front, absorbs 1.3. With only the radiative loss of a perfect absorber with that gap, a film's efficiency would be 3.3%.", "Spin–orbit coupling, which is left out, narrows the least direct gap by 0.18 eV, and may move the onsets by as much.", "The remaining notes are on the crystal's structure and ground state.", "The crystal lies 32 meV per atom above another structure of this formula, one built by analogy with a form of Cs₄HfO₄, in space group P2_1/c."]}, "run_times": {"this_property": ["HSE06 single point with band energies (9 atoms, 3×3×3 k-mesh, bands at 6 k-points): 45 s on 16 vCPUs (Intel Xeon).", "r²SCAN+rVV10 single point with independent-particle optics (9 atoms, 36 k-points, 18-point k-mesh for the optics, 141 bands, k·p interpolation between the k-points): 48 s on 4 vCPUs (Intel Xeon).", "r²SCAN+rVV10 single point with independent-particle optics (9 atoms, 36 k-points, 1 k-point for the optics, 33 empty bands): 73 s on 4 vCPUs (Intel Xeon).", "Together these used 20 vCPU-minutes."]}}